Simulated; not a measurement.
{"formula": "PdCuAu", "space_group": "Cmcm", "property": "band gap", "method": {"name": "HSE06, without phonons or spin–orbit coupling", "program": "dft", "known_error": "In our tests HSE06 closed several narrow gaps, of up to 0.3 eV, and an optical one of 0.75 eV. A zero can also be false where the real crystal has a lower symmetry."}, "values": {"band_gap_eV": 0.0, "band_gap_with_spin_orbit_eV": null}, "structure": {"cell": {"a": 2.765, "b": 15.675, "c": 4.083}, "sites": [["Pd", "4c", 0, 0.1057, 0.25], ["Cu", "4c", 0, 0.4596, 0.25], ["Au", "4c", 0, 0.2964, 0.25]], "relaxed_in": "r²SCAN", "starting_structure": "a calculated one from the Alexandria database"}, "ground_state": {"method": "r²SCAN", "program": "dft", "energy_above_hull_meV_per_atom": 59, "band_gap_eV": 0.0, "band_gap_with_spin_orbit_eV": 0.0, "magnetic_order": "none"}, "notes_on_the_results": {"notes": ["HSE06 with spin–orbit coupling wasn't run, since so plain a metal would have no gap with it either.", "The remaining notes are on the crystal's structure and ground state.", "The crystal's relaxation began in space group P2_1/m with 6 atoms in the primitive cell, and ended within 0.03 Å of the higher symmetry of space group Cmcm."]}, "run_times": {"this_property": ["HSE06 single point with band energies (6 atoms, 210 k-points, bands at 11 k-points): 45 s on 16 vCPUs (Intel Xeon)."]}}